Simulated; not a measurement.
{"formula": "Er2CdS4", "space_group": "Fd-3m", "property": "relaxed structure and ground state", "method": {"name": "optB88-vdW", "program": "VASP 6.6.1", "in_general": "The crystal is relaxed with density functional theory in VASP, a plane-wave PAW code, using optB88-vdW, a nonlocal van der Waals functional, with spin. DFT starts from a learned potential's guess (PET-MAD or PET-OMat) where that lies near the starting structure, and from the starting structure too where the guess goes far. A few collinear magnetic orders are tried wherever a moment survives, and the relaxation keeps the starting symmetry unless such an order lowers it. All this is at 0 K, for perfectly ordered crystals, without zero-point energy, spin–orbit coupling or a Hubbard U. VASP gives the energies, forces and stresses, and our own optimiser moves the atoms and the cell, with the stress corrected for the finite cutoff.", "caveats": ["Holding 4f in the core can leave false steps in formation energy against La and Lu, which keep it in the valence. We haven't measured them in optB88-vdW. A frozen 4f shell overstates the lanthanides' contraction. In our r²SCAN tests against measured cells, insulators' volumes were typically 2% too large with Pr or Nd and 1 to 2% too small with Dy to Tm, against 0.5% too large with Y, La or Lu.", "Our PAW files hold the 4f electrons of Er in the core, as those of a trivalent ion, so its 4f moments and levels are left out unless a method treats that shell by name."]}, "notes": ["Er is calculated as trivalent, with its 4f electrons held in the core, so their moment and levels are left out.", "Holding 4f in the core can leave false steps in formation energy against La and Lu, which keep it in the valence. We haven't measured them in optB88-vdW. A frozen 4f shell overstates the lanthanides' contraction. In our r²SCAN tests against measured cells, insulators' volumes were typically 2% too large with Pr or Nd and 1 to 2% too small with Dy to Tm, against 0.5% too large with Y, La or Lu."], "structure": {"origin_choice": 2, "cell": {"a": 11.178}, "sites": [["Er", "16c", 0, 0, 0], ["Cd", "8b", 0.375, 0.375, 0.375], ["S", "32e", 0.2424, 0.2424, 0.2424]], "relaxed_in": "optB88-vdW", "starting_structure": "a measured one from the Crystallography Open Database", "before_relaxation": {"space_group": "Fd-3m", "origin_choice": 2, "cell": {"a": 11.1}, "sites": [["Er", "16c", 0, 0, 0], ["Cd", "8b", 0.375, 0.375, 0.375], ["S", "32e", 0.2409, 0.2409, 0.2409]]}}, "values": {"volume_Å3_per_atom": 24.94, "density_g_per_cm3": 5.47, "formation_energy_eV_per_atom": -1.803, "band_gap_eV": 1.11, "least_direct_gap_eV": 1.11, "magnetic_order_without_4f_moments": "none"}, "measured": ["Measured at an unlisted temperature: a = 11.100 Å (Tomas et al., Materials Research Bulletin 13, 857, 1978; COD 1525393). The relaxed volume is 2.1% larger. In the measured cell, the relaxed fractional coordinates put every atom within 0.03 Å of its measured place."], "notes_on_the_results": {"notes": ["Relaxed Er₂CdS₄: space group Fd-3m, 14 atoms in the primitive cell, 24.94 Å³ per atom, 5.47 g/cm³", "Neighbours: Er has 6 S at 2.71 Å [ErS₆ octahedron, angles 86 to 94°]. Cd has 4 S at 2.57 Å [CdS₄ tetrahedron]. S has 1 Cd at 2.57 Å and 3 Er at 2.71 Å. The shortest Er–Er distance is 3.95 Å.", "Formation energy: −1.803 eV per atom, from hcp Er (space group P6_3/mmc), hcp Cd (space group P6_3/mmc) and orthorhombic S₈ (space group Fddd).", "Magnetism: no moments survive from a start with parallel spins. Er's 4f moment is left out, since its 4f electrons are held in the core.", "Band gap (optB88-vdW): 1.11 eV, direct, at Γ."]}, "run_times": {"this_calculation": ["VASP, optB88-vdW single point, 2 runs (14 atoms): 54 s (4×4×4 k-mesh) and 67 s (16 k-points, spin-polarised, light settings) on 16 vCPUs (Intel Xeon).", "The learned potential PET-OMat, finite-difference Hessian to precondition DFT's relaxation (14 atoms): 22 s on 4 vCPUs (AMD EPYC).", "VASP, optB88-vdW relaxation (14 atoms, 16 k-points, 3 steps): 1.8 min on 16 vCPUs (AMD EPYC).", "VASP, optB88-vdW single point with band energies (14 atoms, 3×3×3 k-mesh, bands at 22 k-points): 2.2 min on 16 vCPUs (AMD EPYC).", "Together these used 97 vCPU-minutes."]}}